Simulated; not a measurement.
{"material": "amorphous HfO₂", "defect": "B in place of Hf", "method": "These results are calculated by density functional theory, in the hybrid HSE06 unless a key names another functional. The film is modelled by 6 periodic cells, with no surface, which were chosen from 12 for a low energy and a wide gap. First the learned potential PET-MAD-S 1.6 quenched them from the melt at about 70 K/ps, with springs to keep hot anions from pairing. r²SCAN then aged each by keeping whichever of over 100 local disturbances lowered it, and r²SCAN+rVV10 relaxed it to zero stress. Plain r²SCAN then relaxed its atoms once more. Each site is a random Hf atom of a cell. The film only relaxes about the defect, and isn't melted or annealed with it, so an impurity that was there during growth may be bonded otherwise. Our plane-wave PAW DFT code relaxed each charge at fixed volume and spin, first in r²SCAN (500 eV) from distorted starts and from the neighbouring charges' structures, and then in HSE06 (450 eV) from the best of those, at Γ. Spin–orbit coupling and zero-point motion are left out. Charged cells have Kumagai and Oba's correction, and vertical levels that of Gake et al., both in our own code, with the film's dielectric constants from perturbation theory in r²SCAN, at Γ in one to three of its cells.", "known_error": "In our tests, mostly on vacancies, H and main-group guests in oxides and nitrides, a site's thermodynamic level in HSE06 moved by 0.05 eV in VASP at the same structures (root mean square), by 0.2 in a cell four times as large, and by 0.2 with 60% more starts, which moved a mean of six sites by 0.1. Most hardly moved, and a few by 1 eV or more. Those starts moved HSE06's vertical levels by 0.4 eV, and formation energies in both HSE06 and r²SCAN by 0.2, apart from two sites in Si₃N₄. Where we compared them, HSE06's gaps of such cells lay from about 1.5 eV under measured ones (SiO₂ and AlN) to about 1 over (Nb₂O₅), so whether a level near an edge is in a real film's gap isn't settled.", "check_against_measurements": "In HSE06, eleven vertical levels in amorphous oxides were 0.9 eV from measured absorption, photoemission and detrapping energies (root mean square), which misses our bar of 0.6, though an absorption also has the attraction that these leave out. The error in a change was 1.2 eV, against 2.1 for predicting none. HSE06's thermodynamic levels in two silicate glasses failed against redox potentials in melts: under 80% of pairs were in order, and changes were worse than predicting none. A melt compensates each charge and these cells don't, and the errors follow the defect's charge, by about 1 eV for each unit.", "definitions": "A level is the Fermi level at which two relaxed charges are equal in energy, whatever barrier lies between them. A vertical level keeps the atoms of its first charge, and has no attraction between electron and hole. Each method's edges are its own highest filled and lowest empty levels of the same cell with nothing added. They can be tail states, and they and the film's own traps can lie on the miscoordinated atoms that a fast quench leaves. U is the level at which a charge gains an electron less that at which it loses one. It is given only at sites where every carrier is on or beside the defect, and the spin on the B changes in both steps with no bond between anions made or broken, so its mean needn't be the difference of the mean levels. A carrier counts as spread if under about half of it lies in a sphere of 15 atoms' volume. So small a cell can't hold a shallow, hydrogen-like state. A state with no unpaired electron is spin-restricted. Each method has its own state of each charge, which is the lowest that it found, except that one with a spread carrier has to be 0.7 eV lower to count, and one with a carrier trapped elsewhere 0.5 eV. Charges that weren't tried can be lower, as the film itself can trap further carriers. A bond is any contact within 0.45 Å of the covalent radii's sum that no third atom bridges at over 80°. Formation energies have the Fermi level at the method's own valence edge, and exchange atoms with α-rhombohedral B and hcp Hf. They leave out what the glass itself gained, where undoing the defect shows a gain. If the B held all the change, its formal valence would be the charge plus 4. An atom's spin or share is that in its Voronoi cell.", "charges_tried": ["0", "−1"], "site": "1 of 6", "place_angstrom": [0.51, 0.97, 2.54], "bonds_of_the_Hf_that_was_there_in_r2scan": "O at 2.00, O at 2.03, O at 2.08, O at 2.10, O at 2.11, O at 2.30 Å", "the_host_cells_atoms_by_number_of_bonds_in_r2scan": {"Hf": {"6": 14, "7": 14, "8": 8}, "O": {"2": 1, "3": 41, "4": 29, "5": 1}}, "structure_before_relaxing_made_from_the_r2scan_host": {"lattice_angstrom": [[10.566, 0.143, -0.157], [0.142, 10.863, -0.103], [-0.16, -0.101, 11.085]], "positions_angstrom": {"Hf1": [2.83, 9.88, 4.2], "Hf2": [1.1, 7.46, 5.82], "Hf3": [1.39, 3.92, 6.67], "Hf4": [3.85, 0.9, 6.82], "Hf5": [7.63, 8.93, 0.02], "Hf6": [5.43, 5.91, 0.82], "Hf7": [6.88, 2.79, 9.57], "Hf8": [0.2, 3.37, 9.79], "Hf9": [7.76, 5.95, 9.0], "Hf10": [4.7, 8.28, 9.58], "Hf11": [6.27, 1.46, 5.02], "Hf12": [2.4, 4.17, 1.29], "Hf13": [4.3, 10.54, 1.34], "Hf14": [9.91, 8.02, 3.05], "Hf15": [9.15, 10.54, 5.29], "Hf16": [3.37, 2.3, 9.87], "Hf17": [4.66, 7.24, 6.59], "Hf18": [7.89, 0.35, 2.36], "Hf19": [9.37, 0.56, 10.02], "Hf20": [6.86, 10.21, 8.13], "Hf21": [10.09, 8.23, 8.78], "Hf22": [8.76, 3.55, 6.16], "Hf23": [6.33, 8.5, 3.11], "Hf24": [0.06, 4.59, 3.46], "Hf25": [2.98, 2.38, 4.25], "Hf26": [1.3, 10.69, 7.79], "Hf27": [5.25, 2.62, 1.64], "Hf28": [8.43, 3.65, 1.19], "Hf29": [0.07, 6.25, 0.44], "Hf30": [7.87, 7.48, 5.91], "Hf31": [2.57, 5.91, 9.0], "Hf32": [5.49, 4.24, 6.86], "Hf33": [1.37, 9.25, 11.39], "Hf34": [6.95, 5.21, 3.91], "Hf35": [3.57, 5.76, 3.68], "O36": [3.37, 9.23, 10.92], "O37": [9.57, 8.49, 5.09], "O38": [4.22, 0.54, 4.81], "O39": [8.63, 4.25, 3.15], "O40": [2.27, 2.12, 6.36], "O41": [9.65, 5.28, 9.69], "O42": [1.65, 5.54, 2.61], "O43": [7.63, 1.1, 8.89], "O44": [7.4, 4.0, 7.93], "O45": [3.64, 5.94, 1.58], "O46": [0.39, 12.24, 8.94], "O47": [6.81, 3.52, 5.24], "O48": [5.11, 5.43, 5.17], "O49": [10.19, 3.73, 7.6], "O50": [8.99, 2.66, 10.37], "O51": [10.46, 3.65, 5.08], "O52": [4.62, 2.68, 5.79], "O53": [3.1, 7.26, 5.18], "O54": [4.35, 1.15, 11.2], "O55": [5.33, 8.9, 7.7], "O56": [0.48, 11.11, 0.58], "O57": [2.15, -0.59, 2.12], "O58": [1.9, 2.61, -0.04], "O59": [2.14, 3.74, 8.69], "O60": [1.23, 8.68, 4.12], "O61": [7.28, 10.46, 4.15], "O62": [7.04, 4.73, 10.56], "O63": [3.84, 1.41, 2.5], "O64": [6.16, 7.8, 1.01], "O65": [2.97, 0.69, 8.67], "O66": [1.38, 2.88, 2.81], "O67": [6.01, 9.84, 10.01], "O68": [10.43, 4.32, 0.96], "O69": [8.49, 10.78, 0.35], "O70": [8.93, 7.05, 7.67], "O71": [0.64, 8.7, 7.35], "O72": [0.51, 8.13, 1.46], "O73": [8.61, 9.6, 9.19], "O74": [5.5, 6.5, 3.01], "O75": [8.98, 7.48, 10.52], "O76": [10.68, 6.4, 4.44], "O77": [6.57, 1.85, 3.04], "O78": [4.28, 3.85, 0.23], "O79": [2.4, 4.37, 4.91], "O80": [1.57, 5.08, 10.73], "O81": [3.95, 5.31, 7.51], "O82": [3.97, 3.81, 2.96], "O83": [7.83, 7.12, 3.82], "O84": [8.25, 5.44, 5.61], "O85": [5.99, 8.08, 5.23], "O86": [9.84, 10.76, 3.3], "O87": [0.06, 11.17, 6.43], "O88": [6.11, -0.6, 1.78], "O89": [9.62, 6.34, 2.04], "O90": [6.39, 6.3, 7.3], "O91": [4.21, 6.37, 10.19], "O92": [3.28, 7.69, 8.19], "O93": [6.61, 7.43, 9.67], "O94": [6.91, 2.36, 0.45], "O95": [5.85, 0.65, 6.95], "O96": [9.22, 1.97, 2.02], "O97": [1.09, 7.4, 10.07], "O98": [8.2, 1.56, 5.74], "O99": [6.47, 4.42, 1.95], "O100": [8.0, 9.49, 6.66], "O101": [0.52, 9.84, 9.56], "O102": [8.29, 8.94, 2.13], "O103": [1.32, 5.94, 7.26], "O104": [1.69, 0.76, 4.18], "O105": [2.78, 10.13, 6.31], "O106": [4.37, 9.18, 3.05], "O107": [5.03, 2.86, 8.65], "B108": [0.51, 0.97, 2.54]}}, "gap_in_hse06_ev": 5.63, "gap_in_r2scan_ev": 4.49, "levels": [{"charges": "0/−1", "above_valence_edge_in_hse06_ev": 1.24, "below_conduction_edge_in_hse06_ev": 4.4, "above_valence_edge_in_r2scan_ev": 0.6, "notes_on_hse06": ["Here the spin changes on the atoms beside the B, and hardly on the B itself."]}], "vertical_levels": [{"from_charge": "0", "to_charge": "−1", "above_valence_edge_in_hse06_ev": 3.11, "below_conduction_edge_in_hse06_ev": 2.53}, {"from_charge": "−1", "to_charge": "0", "above_valence_edge_in_hse06_ev": 0.04, "below_conduction_edge_in_hse06_ev": 5.6}], "states_in_hse06": [{"charge": "0", "unpaired_electrons": 1, "carriers": "on or beside the defect", "lowest_of_the_charges_tried_at_fermi_levels": "below 1.24 eV", "formation_energy_in_r2scan_ev": 7.35, "bonds_of_the_added_B": "O at 1.37, O at 1.39, O at 1.40 Å", "atoms_with_most_spin": [{"atom": "O57", "spin": 0.47, "from_the_added_atom_angstrom": 2.5, "bonds": "Hf at 2.05, Hf at 2.11, Hf at 2.18 Å"}, {"atom": "O56", "spin": 0.45, "from_the_added_atom_angstrom": 1.4, "bonds": "B at 1.39, Hf at 2.17 Å"}], "unpaired_electrons_tried_in_either_method": [1], "starts": {"HSE06": 3, "r²SCAN": 11}, "largest_force_ev_per_angstrom": 0.029, "relaxed_positions_of_atoms_that_moved_over_0.15_angstrom": {"Hf1": [2.93, 9.75, 4.22], "Hf13": [4.44, 10.52, 1.26], "Hf19": [9.19, 0.66, 9.95], "Hf25": [2.83, 2.34, 4.1], "Hf33": [1.42, 9.11, 11.5], "O38": [4.06, 0.54, 4.76], "O40": [2.19, 2.13, 6.18], "O56": [0.8, 10.81, 1.65], "O57": [2.47, -1.03, 2.16], "O62": [6.87, 4.78, 10.48], "O66": [1.43, 3.02, 2.84], "O69": [8.74, 10.72, 0.38], "O71": [0.66, 8.72, 7.52], "O72": [0.58, 7.99, 1.55], "O75": [9.04, 7.58, 10.62], "O86": [9.95, 10.85, 3.41], "O87": [0.01, 11.16, 6.59], "O88": [6.25, -0.63, 1.68], "O101": [0.44, 9.94, 9.88], "O104": [1.51, 0.55, 3.93], "O106": [4.56, 9.21, 3.1], "B108": [0.48, 0.17, 3.11]}}, {"charge": "−1", "unpaired_electrons": 0, "lowest_of_the_charges_tried_at_fermi_levels": "above 1.24 eV", "formation_energy_in_r2scan_ev": 7.95, "correction_included_in_hse06_ev": 0.45, "bonds_of_the_added_B": "O at 1.36, O at 1.39, O at 1.42 Å", "unpaired_electrons_tried_in_either_method": [0], "starts": {"HSE06": 1, "r²SCAN": 9}, "largest_force_ev_per_angstrom": 0.039, "relaxed_positions_of_atoms_that_moved_over_0.15_angstrom": {"Hf1": [2.93, 9.77, 4.14], "Hf13": [4.43, 10.46, 1.29], "Hf19": [9.21, 0.64, 9.96], "Hf25": [2.8, 2.32, 4.07], "Hf33": [1.39, 9.22, 11.59], "O36": [3.36, 9.33, 10.77], "O38": [4.02, 0.59, 4.74], "O40": [2.18, 2.12, 6.15], "O56": [0.64, 10.86, 1.51], "O57": [2.61, -1.26, 2.16], "O62": [6.89, 4.79, 10.5], "O63": [3.79, 1.32, 2.37], "O66": [1.41, 3.03, 2.82], "O69": [8.65, 10.75, 0.35], "O86": [9.95, 10.84, 3.37], "O87": [0.01, 11.17, 6.58], "O88": [6.26, -0.64, 1.66], "O95": [5.74, 0.56, 6.86], "O96": [9.03, 1.99, 1.99], "O101": [0.44, 9.94, 9.83], "O104": [1.51, 0.53, 3.77], "O106": [4.71, 9.33, 3.26], "B108": [0.44, 0.18, 2.96]}}]}